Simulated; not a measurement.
{"film": "amorphous In–Ga–Zn oxide (In:Ga:Zn = 2:1:2)", "defect": "an oxygen vacancy", "method": "Plane-wave PAW DFT in VASP 6.6.1, with the potentials In_d, Ga_d_GW, Zn, O and H, at 450 eV, in a periodic amorphous cell of about 72 metal atoms, made self-consistent at the one k-point (¼, ¼, ¼). Each run begins with a rough one in PBEsol, which in a charged cell gives a BRMIX warning, as it starts from neutral atoms. Every run is a single point at a structure that r²SCAN relaxed in our DFT code, in a cell that a learned potential had quenched. A defect's structure is a minimum from a search about one site. It needn't be the lowest there, nor its charge the stable one. The cell has one defect for about 100 O, and a uniform background cancels any charge. Its O are matched to the perfect film's by the least movement, which also names any vacant site, and a distance from the defect is from the nearest of that site and its H. The O K edge is the absorption of X-rays by one O's 1s electron, in the dipole approximation, as the mean of three polarisations. The cell is made self-consistent, without spin, with a whole 1s electron or half of one taken from that O and from the cell, in the meta-GGA r²SCAN or LAK. With that density held, the empty levels are found at four special k-points. A line's energy is its level, plus the cost in total energy of the whole hole in the same functional, plus one constant for each method, which puts crystalline ZnO's highest peak at 537.6 eV, the median of seven published spectra, which span 1.1 eV. Lines are Gaussians, 1 eV wide at half height, and there are no vibrations or excitations of a second electron. Everything is for 528 to 548 eV. The edge is where the cross-section first reaches 0.25 Mb, the mean energy is weighted by it, and a peak is a maximum that stands out by 3% of the highest. An initial-state shift is the depth of r²SCAN's 1s level with no hole, less the mean in the perfect cell. For that, the levels of the half of the atoms that lie furthest from the defect are aligned with the perfect cell's. The O is the hydroxyl's, or at a vacancy the one within 4 Å whose level the vacancy changes most, up or down. It's compared with the O at the same site of the perfect film. A film's spectrum would be the mean over all its O. The initial-state shifts aren't corrected for the charged defect's periodic images or background. In, Ga and Zn count as bonded to O within 2.65, 2.35 and 2.5 Å, and to H within 2.45, 2.2 and 2.25, and H to O within 1.3.", "film's_making": "The film is modelled by 7 cubic, periodic and stoichiometric cells of 161 atoms, with no surface and no hydrogen of their own. A learned potential cooled each from a melt, at 10 K/ps from 1,900 to 700 K, at no pressure. 1 more of this film's cells was dropped for beginning to crystallise. r²SCAN relaxed the cells to zero pressure, though a cube keeps a shear stress of about 1 GPa, and aged them: it put a vacancy (neutral, and +2) or a proton at each O, or a hydride beside each metal atom, relaxed, undid that and relaxed again, and kept any form that was over 0.04 eV lower with no O–O or metal–metal bond. A wider search can still find lower ones. A sputtered or ALD film isn't made so, and its structure may differ.", "known_errors": "At three sites in r²SCAN with a whole hole, a 3×3×3 mesh in place of the four k-points changed the cross-section by 1% on average, and moved the edge and peaks by at most 0.1 eV, though a faint peak can come or go. No larger cell was tried, and no second code has repeated a spectrum.", "lab_check": "Six measured peaks of crystalline β-Ga₂O₃, In₂O₃ and Mg(OH)₂ were compared with our nearest ones. On the scale that we had fixed beforehand, from the highest peaks of ZnO and MgO, r²SCAN's with a whole hole were 1.0 eV off on average, or 30% of the peaks' spacing, which misses our bar of 15%. That matched different peaks of MgO, so after seeing the spectra we set the scale here on ZnO alone. On it the miss is 0.5 eV (15%) with a whole hole in either functional, which is no fresh test. Half a hole does as well on the oxides, but gives no separate first peak in the hydroxide. The heights weren't checked, and we found no measured spectrum of a film like these or of a defect.", "series": "O K edges: oxygen vacancies in amorphous In–Ga–Zn oxide (In:Ga:Zn = 2:1:2)", "cell": {"name": "cell 2, site 87", "atoms_with_no_defect": "In28 Ga14 Zn28 O91", "side_Å": 12.71, "film's_density_g/cm³": 6.03}, "charge": "+2", "metals_about_the_vacant_site_in_the_perfect_film": "In2GaZn", "atoms_within_4_Å_of_the_defect_or_described_below,_by_their_numbers_in_this_cell,_xyz_in_Å": "the vacant site: 0.00 0.00 0.00; O 102: -1.81 0.45 -0.27; Ga 35: -0.78 1.93 -0.04; Zn 60: 1.33 0.51 1.98; In 11: -1.44 -0.77 -1.82; O 87: -0.42 -2.29 -0.81; O 71: 0.20 2.04 1.53; In 15: 1.83 -1.50 -1.01; O 107: 0.44 -0.34 -2.63; O 84: 2.55 -0.52 0.80; O 85: 0.19 -0.87 2.65; O 104: 0.59 2.57 -1.03; Ga 33: -1.57 -0.61 2.75; O 91: 2.88 0.25 -1.76; In 22: 1.43 1.58 -2.63; O 157: -2.42 -1.94 1.75; Zn 44: -3.39 1.13 0.79; O 139: -2.26 2.92 0.61; O 118: -2.67 0.91 2.62; In 8: -1.96 -3.31 0.31", "about_this_form": ["A wider search in r²SCAN has since found a lower form at this site and charge."], "O": "atom 102", "is": "the most changed O within 4 Å", "neighbours_(and_how_many_O_each_metal_has)": "Ga at 1.81 Å (4 O), In at 2.01 Å (4 O), Zn at 2.02 Å (4 O)", "from_the_defect_Å": 1.88, "in_the_perfect_film": "Ga at 1.92 Å (5 O), Zn at 2.00 Å (4 O), In at 2.04 Å (5 O)", "moved_from_there_Å": 0.98, "initial-state_shift_in_r²SCAN_eV": 0.71, "of_which_the_change_from_the_perfect_film_eV": 0.68, "absorption_in_the_perfect_film": {"cross-section_in_Mb_at_every_0.5_eV_from_528_eV": {"r²SCAN, whole hole": "0.00 0.00 0.00 0.00 0.01 0.06 0.15 0.27 0.45 0.63 0.79 0.95 1.09 1.18 1.04 0.74 0.54 0.45 0.44 0.47 0.47 0.42 0.41 0.46 0.50 0.47 0.42 0.42 0.45 0.46 0.45 0.45 0.48 0.52 0.50 0.46 0.47 0.50 0.49 0.44 0.45", "r²SCAN, half a hole": "0.00 0.00 0.00 0.01 0.03 0.09 0.17 0.28 0.47 0.66 0.80 0.88 1.03 1.29 1.29 1.00 0.77 0.67 0.63 0.61 0.54 0.48 0.52 0.59 0.57 0.51 0.47 0.49 0.51 0.50 0.51 0.53 0.57 0.57 0.54 0.53 0.58 0.59 0.53 0.50 0.50", "LAK, whole hole": "0.00 0.00 0.00 0.00 0.02 0.08 0.17 0.29 0.46 0.62 0.79 0.97 1.11 1.11 0.95 0.69 0.52 0.44 0.42 0.45 0.46 0.42 0.40 0.43 0.47 0.45 0.40 0.40 0.42 0.45 0.44 0.43 0.47 0.52 0.50 0.46 0.46 0.48 0.46 0.43 0.44"}, "peaks_in_eV_(and_Mb)": {"r²SCAN, whole hole": "534.5 (1.18), 537.7 (0.48), 540.0 (0.50), 544.6 (0.52), 546.6 (0.51)", "r²SCAN, half a hole": "534.7 (1.34), 539.6 (0.59), 544.2 (0.57), 546.3 (0.60)", "LAK, whole hole": "534.2 (1.13), 537.8 (0.46), 540.1 (0.47), 544.6 (0.52)"}, "edge_eV": {"r²SCAN, whole hole": 531.43, "r²SCAN, half a hole": 531.38, "LAK, whole hole": 531.34}, "mean_energy_eV": {"r²SCAN, whole hole": 538.72, "r²SCAN, half a hole": 538.78, "LAK, whole hole": 538.67}}, "absorption_with_the_defect": {"cross-section_in_Mb_at_every_0.5_eV_from_528_eV": {"r²SCAN, whole hole": "0.00 0.00 0.00 0.00 0.00 0.02 0.12 0.24 0.31 0.50 0.72 0.84 0.97 1.01 0.98 0.88 0.67 0.55 0.61 0.71 0.62 0.54 0.58 0.61 0.51 0.41 0.35 0.33 0.33 0.37 0.42 0.43 0.47 0.52 0.52 0.46 0.44 0.43 0.42 0.39 0.37", "r²SCAN, half a hole": "0.00 0.00 0.00 0.00 0.01 0.04 0.12 0.23 0.36 0.53 0.63 0.77 0.95 1.00 1.09 1.05 0.81 0.73 0.87 0.85 0.71 0.71 0.77 0.73 0.61 0.51 0.45 0.40 0.42 0.47 0.48 0.49 0.54 0.59 0.56 0.53 0.52 0.51 0.47 0.43 0.41", "LAK, whole hole": "0.00 0.00 0.00 0.00 0.00 0.03 0.16 0.25 0.31 0.52 0.73 0.85 0.99 1.01 0.94 0.80 0.62 0.52 0.59 0.69 0.62 0.53 0.56 0.59 0.50 0.39 0.33 0.32 0.32 0.35 0.41 0.42 0.45 0.50 0.51 0.46 0.43 0.42 0.41 0.38 0.36"}, "peaks_in_eV_(and_Mb)": {"r²SCAN, whole hole": "534.4 (1.02), 537.5 (0.71), 539.3 (0.61), 544.8 (0.53)", "r²SCAN, half a hole": "535.2 (1.11), 537.2 (0.90), 539.1 (0.78), 544.5 (0.59)", "LAK, whole hole": "534.3 (1.02), 537.5 (0.69), 539.4 (0.59), 544.8 (0.52)"}, "edge_eV": {"r²SCAN, whole hole": 531.56, "r²SCAN, half a hole": 531.6, "LAK, whole hole": 531.48}, "mean_energy_eV": {"r²SCAN, whole hole": 538.71, "r²SCAN, half a hole": 538.89, "LAK, whole hole": 538.65}}, "change_from_the_perfect_film_eV": {"edge": {"r²SCAN, whole hole": 0.13, "r²SCAN, half a hole": 0.22, "LAK, whole hole": 0.14}, "mean energy": {"r²SCAN, whole hole": -0.01, "r²SCAN, half a hole": 0.11, "LAK, whole hole": -0.02}}, "run_times": ["r²SCAN ground state, with core levels and field gradients, in VASP, 2 runs (160 to 161 atoms): 544 to 639 s each on 16 vCPUs (AMD EPYC).", "r²SCAN single point with a core hole, and its absorption at that density, in VASP, 2 runs (160 to 161 atoms): 1,574 to 2,135 s each on 16 vCPUs (AMD EPYC).", "r²SCAN single point with half a core hole, and its absorption at that density, in VASP, 2 runs (160 to 161 atoms): 2,137 to 2,949 s each on 16 vCPUs (AMD EPYC, Intel Xeon).", "LAK single point with a core hole, and its absorption at that density, in VASP, 2 runs (160 to 161 atoms): 2,024 to 4,333 s each on 16 vCPUs (AMD EPYC).", "LAK ground state, with core levels and field gradients, in VASP, 2 runs (160 to 161 atoms): 600 to 682 s each on 16 vCPUs (Intel Xeon)."]}